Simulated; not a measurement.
{"material": "amorphous SiO₂/largely crystalline HfO₂ with an oxide layer of 75% Tc and 25% Na", "family": "dipole layers between amorphous silica and largely crystalline hafnia", "design": {"dopant": "Na", "codopant": "Tc", "share": 75}, "added_cations_1e14_per_cm2": {"Na": 1.81, "Tc": 5.44}, "method": "Learned potentials made this structure. NEP89 quenched the two films, and PET-MAD relaxed them, and then, with every mass set to 25 u, melted the middle of the stack at 5000 K, held it at 3200 K for 4.5 ps, cooled it to 1400 K in 9 ps and then to 100 K, and relaxed it. r²SCAN at 500 eV (PAW, Γ point, dipole correction) then relaxed it for up to 12 steps, towards 0.12 eV/Å. Atoms tagged 0 stayed where the potentials put them, and those tagged 2 moved as one body. The undoped stacks' and crystalline oxides' values were calculated beforehand in the DFT code, with the same PAW files. A threshold shift is the vacuum step of a blank, which is the same stack with a layer of HfO₂, less this stack's. In trials with Tc alone, no chain of bonds joined the silica to the hafnia in 8 of 11 cells. The shift of such a cell is that of two separate faces with the oxide between them, and not of a bonded gate stack.", "check_against_measurements": "This method missed its check: for six elements, differences between mean shifts were 0.32 V off, where 0.25 was allowed and predicting no change gives 0.44. That supports a large change's direction, and not its size. The other quantities are unchecked. No measured shift was compared for Na. No measured shift was compared for Tc.", "limits": "There is no silicon channel, gate metal or fixed charge, and the layer was put at the interface by hand. The potentials have no explicit long-range electrostatics. PET-MAD's energies favour large dipoles more than r²SCAN's do, so it probably exaggerates differences between layers. The slab's free faces can set its gap. The melt's height is fixed by an assumed volume for each oxide, which the added thickness mostly repeats.", "note": "This is one small glass. Its step scatters from glass to glass by 0.6 to 1.2 V, depending on the layer, so only the mean of many is a prediction. A state's shares are as the DFT code divides it among the atoms, and another division would give other shares.", "zero_of_the_shifts": "The blank only adds HfO₂ to HfO₂, which should shift nothing, yet its vacuum step lies 0.26 ± 0.05 V from that of the stack with no layer, for an unknown cause. So the zero of these shifts is unsure by about that much, and those from the blank were mostly more negative than the measured ones.", "r2SCAN": {"vacuum_step_hafnia_less_silica_eV": -1.305, "slab_gap_eV": 0.265, "highest_filled_state_shares": {"O": 0.94, "Si": 0.05, "Hf": 0.0, "Tc": 0.0, "Na": 0.01}, "lowest_empty_state_shares": {"O": 0.49, "Si": 0.0, "Hf": 0.03, "Tc": 0.48, "Na": 0.0}, "threshold_shift_V": 0.557, "largest_force_left_eV_per_angstrom": 0.052, "dopants": {"Na": {"effective_coordination_number": 3.08, "oxygen_bond_angstrom": 2.26, "share_of_its_oxygens_on_Si": 0.29, "share_of_its_oxygens_on_Hf": 0.29}, "Tc": {"effective_coordination_number": 3.96, "oxygen_bond_angstrom": 1.728, "share_of_its_oxygens_on_Si": 0.12, "share_of_its_oxygens_on_Hf": 0.4}}, "Si_O_Si_bridges": 46, "oxygens_on_one_Si": 4, "O_O_bonds": 0}, "structure_from_the_learned_potentials": {"cell_angstrom": [10.5, 10.5, 31.0], "elements": "O Si Si O Si Si O O O O O O O O Si Si O Si O O Si O Si O O O O O O O O O Si Si Si Si O Si O O O O O O O O O Si Si Si O O Si O Si Si Si O O Si O Si O O O O O O O O Si O O O O Hf O Hf Hf O O Hf O O Hf O O O O O O O O O Hf O O O O Hf Hf O Hf Hf Hf O O Hf O Hf O O Hf Hf Hf O Hf O Hf Hf O Hf O O O O O O O O O O O O Hf O O Hf O O Hf Hf O O Tc O O Na O O Tc Tc O O O O O O O O O O O Tc O Tc O O Tc O O O O Na", "tags": "001111010100100111101010100001111000001110011111100001000101111000001001212112212111211222221112121212211222212222211212111111122121111222211212111111111111111111111111111111", "positions_angstrom": [[3.792, 8.636, 7.498], [7.759, 6.128, 5.765], [9.748, 1.084, 9.284], [6.17, 8.737, 12.192], [0.26, 8.624, 8.837], [2.337, 9.47, 10.854], [2.529, 9.743, 5.569], [4.104, 5.216, 9.67], [0.84, 8.974, 7.372], [9.808, 7.298, 8.917], [9.82, 1.981, 7.9], [0.315, 0.647, 5.88], [1.425, 8.386, 9.989], [5.934, 2.507, 5.474], [5.158, 8.145, 8.239], [7.135, 9.714, 13.06], [7.812, 3.075, 11.424], [3.162, 1.26, 8.912], [2.968, 2.734, 15.362], [5.305, 6.587, 7.857], [0.774, 1.253, 11.872], [7.894, 6.068, 7.376], [4.776, 5.164, 11.146], [7.062, 10.428, 5.429], [6.727, 3.347, 9.068], [6.581, 5.103, 5.317], [7.075, 1.338, 7.627], [5.059, 8.904, 5.192], [7.426, 7.683, 5.356], [4.597, 6.591, 11.875], [3.472, 8.804, 11.78], [5.946, 1.333, 10.323], [7.439, 4.159, 10.266], [0.003, 4.905, 5.904], [1.467, 10.311, 6.654], [2.9, 5.617, 5.698], [6.392, 8.9, 7.496], [5.436, 4.038, 5.782], [1.587, 4.631, 11.006], [0.771, 9.278, 22.288], [8.342, 1.003, 10.046], [0.161, 3.307, 5.75], [8.515, 2.015, 5.578], [6.388, 5.148, 10.962], [1.317, 10.218, 11.839], [0.272, 1.684, 10.382], [2.884, 2.605, 9.734], [7.326, 1.54, 11.17], [6.059, 1.866, 8.781], [7.073, 1.446, 6.008], [10.377, 5.223, 7.503], [4.625, 1.343, 8.206], [3.629, 8.592, 5.862], [8.695, 5.029, 9.672], [6.535, 8.962, 5.858], [9.963, 1.967, 6.28], [4.356, 5.309, 8.122], [1.975, 2.264, 12.216], [9.2, 5.596, 5.183], [2.549, 3.425, 11.159], [3.104, 10.481, 9.891], [4.893, 8.11, 11.425], [9.994, 9.994, 9.14], [1.372, 5.433, 5.23], [4.016, 4.548, 5.111], [2.956, 5.472, 7.323], [5.168, 4.098, 7.397], [2.117, 0.875, 7.727], [10.043, 1.085, 12.944], [3.246, 7.139, 5.29], [9.157, 5.873, 8.356], [7.107, 0.738, 12.528], [4.312, 7.484, 25.889], [3.654, 1.762, 18.086], [0.814, 10.298, 25.844], [5.935, 4.903, 21.75], [5.302, 4.374, 16.66], [0.814, 3.678, 24.354], [4.314, 8.93, 24.367], [8.376, 4.441, 19.819], [6.066, 5.093, 23.873], [2.371, 0.002, 21.889], [8.2, 8.257, 19.086], [4.479, 6.334, 21.741], [4.313, 3.677, 24.356], [7.834, 3.972, 15.592], [8.974, 0.03, 15.667], [6.066, 10.343, 23.883], [0.813, 5.044, 25.829], [7.812, 10.298, 25.844], [7.816, 5.045, 25.829], [2.564, 5.092, 23.873], [8.029, 8.988, 22.052], [5.909, 8.941, 20.397], [2.317, 5.99, 18.752], [7.811, 2.24, 25.885], [0.904, 7.338, 18.395], [7.811, 7.485, 25.888], [5.922, 1.98, 15.385], [6.063, 6.34, 25.459], [4.256, 2.468, 19.825], [4.312, 2.238, 25.887], [0.814, 8.932, 24.37], [7.651, 2.574, 19.954], [2.686, 5.051, 21.745], [2.564, 2.563, 24.072], [9.564, 7.817, 24.078], [7.814, 8.931, 24.368], [9.562, 10.344, 23.888], [5.864, 0.099, 21.498], [6.063, 7.817, 24.076], [2.563, 10.344, 23.885], [9.563, 6.338, 25.459], [9.562, 1.096, 25.468], [2.563, 6.34, 25.459], [9.944, 9.984, 20.076], [9.754, 0.45, 21.833], [0.814, 2.24, 25.884], [9.525, 4.535, 21.425], [6.063, 1.092, 25.466], [7.742, 3.949, 22.253], [0.961, 9.144, 19.094], [5.966, 1.227, 19.807], [4.3, 3.807, 22.261], [0.899, 4.218, 22.173], [6.916, 6.553, 20.917], [7.714, 1.057, 21.58], [9.563, 2.565, 24.074], [4.318, 10.296, 25.841], [0.938, 0.822, 15.087], [4.315, 5.044, 25.83], [4.189, 9.245, 22.27], [0.969, 1.338, 22.197], [5.862, 3.718, 20.138], [2.413, 1.17, 16.692], [9.564, 5.092, 23.872], [6.062, 2.564, 24.073], [7.812, 3.679, 24.355], [2.564, 7.818, 24.077], [4.028, 1.199, 21.379], [4.128, 7.937, 20.56], [2.563, 1.095, 25.467], [1.001, 4.496, 14.486], [0.814, 7.484, 25.888], [0.327, 2.661, 18.984], [1.53, 1.737, 19.767], [0.435, 4.36, 19.391], [0.461, 6.348, 11.207], [1.027, 2.676, 17.366], [1.318, 10.304, 17.596], [5.15, 9.304, 15.787], [6.528, 3.233, 16.362], [2.172, 6.657, 20.714], [7.076, 2.499, 17.884], [4.726, 7.712, 15.552], [3.895, 7.115, 18.752], [9.646, 2.516, 20.87], [2.361, 5.178, 16.841], [9.323, 1.854, 18.556], [9.478, 6.798, 21.06], [2.644, 9.389, 20.13], [8.629, 9.291, 13.325], [3.086, 4.246, 19.871], [10.123, 10.368, 14.421], [3.69, 10.266, 15.785], [8.094, 7.806, 20.704], [5.165, 8.309, 9.832], [4.05, 3.878, 11.787], [2.49, 4.423, 15.245], [6.293, 9.8, 14.514], [5.945, 9.452, 17.265], [0.366, 8.872, 14.446], [3.572, 5.276, 14.3], [7.993, 0.029, 17.82]]}, "structure_after_r2SCAN": {"cell_angstrom": [10.5, 10.5, 31.0], "elements": "O Si Si O Si Si O O O O O O O O Si Si O Si O O Si O Si O O O O O O O O O Si Si Si Si O Si O O O O O O O O O Si Si Si O O Si O Si Si Si O O Si O Si O O O O O O O O Si O O O O Hf O Hf Hf O O Hf O O Hf O O O O O O O O O Hf O O O O Hf Hf O Hf Hf Hf O O Hf O Hf O O Hf Hf Hf O Hf O Hf Hf O Hf O O O O O O O O O O O O Hf O O Hf O O Hf Hf O O Tc O O Na O O Tc Tc O O O O O O O O O O O Tc O Tc O O Tc O O O O Na", "tags": "001111010100100111101010100001111000001110011111100001000101111000001001212112212111211222221112121212211222212222211212111111122121111222211212111111111111111111111111111111", "positions_angstrom": [[3.792, 8.636, 7.498], [7.759, 6.128, 5.765], [9.738, 1.086, 9.286], [6.13, 8.764, 12.207], [0.251, 8.63, 8.831], [2.324, 9.466, 10.848], [2.529, 9.743, 5.569], [4.1, 5.211, 9.67], [0.84, 8.974, 7.372], [9.796, 7.306, 8.912], [9.82, 1.981, 7.9], [0.315, 0.647, 5.88], [1.413, 8.389, 9.979], [5.934, 2.507, 5.474], [5.158, 8.145, 8.239], [7.06, 9.766, 13.074], [7.81, 3.091, 11.422], [3.162, 1.257, 8.913], [2.651, 2.848, 15.387], [5.305, 6.587, 7.857], [0.763, 1.245, 11.873], [7.894, 6.068, 7.376], [4.771, 5.158, 11.144], [7.062, 10.428, 5.429], [6.752, 3.354, 9.052], [6.581, 5.103, 5.317], [7.075, 1.338, 7.627], [5.059, 8.904, 5.192], [7.426, 7.683, 5.356], [4.606, 6.585, 11.879], [3.448, 8.784, 11.768], [5.94, 1.364, 10.316], [7.443, 4.169, 10.26], [0.003, 4.905, 5.904], [1.467, 10.311, 6.654], [2.9, 5.617, 5.698], [6.392, 8.9, 7.496], [5.436, 4.038, 5.782], [1.589, 4.619, 11.035], [0.501, 9.418, 22.307], [8.341, 1.003, 10.065], [0.161, 3.307, 5.75], [8.515, 2.015, 5.578], [6.383, 5.153, 10.944], [1.303, 10.207, 11.838], [0.273, 1.672, 10.379], [2.888, 2.6, 9.74], [7.316, 1.562, 11.167], [6.057, 1.882, 8.77], [7.073, 1.446, 6.008], [10.377, 5.223, 7.503], [4.625, 1.343, 8.206], [3.629, 8.592, 5.862], [8.705, 5.037, 9.677], [6.535, 8.962, 5.858], [9.963, 1.967, 6.28], [4.356, 5.309, 8.122], [1.974, 2.246, 12.216], [9.2, 5.596, 5.183], [2.551, 3.413, 11.168], [3.096, 10.478, 9.892], [4.875, 8.106, 11.423], [9.976, 9.994, 9.134], [1.372, 5.433, 5.23], [4.016, 4.548, 5.111], [2.956, 5.472, 7.323], [5.168, 4.098, 7.397], [2.117, 0.875, 7.727], [10.033, 1.068, 12.949], [3.246, 7.139, 5.29], [9.157, 5.873, 8.356], [7.06, 0.782, 12.534], [4.041, 7.613, 25.94], [3.398, 1.896, 18.164], [0.543, 10.427, 25.895], [5.664, 5.012, 21.796], [4.838, 4.283, 16.52], [0.543, 3.808, 24.405], [4.043, 9.059, 24.418], [8.074, 4.561, 19.897], [5.795, 5.222, 23.924], [2.129, 0.138, 21.947], [7.983, 8.428, 19.17], [4.209, 6.454, 21.844], [4.042, 3.807, 24.408], [7.231, 3.699, 15.282], [9.004, -0.061, 15.679], [5.795, 10.472, 23.934], [0.542, 5.173, 25.88], [7.54, 10.427, 25.895], [7.545, 5.174, 25.88], [2.293, 5.221, 23.924], [7.694, 9.031, 22.103], [5.7, 9.012, 20.479], [2.071, 6.114, 18.804], [7.54, 2.369, 25.936], [0.663, 7.459, 18.444], [7.54, 7.614, 25.939], [5.4, 1.653, 15.718], [5.792, 6.469, 25.51], [3.979, 2.593, 19.924], [4.041, 2.367, 25.938], [0.543, 9.061, 24.421], [7.387, 2.678, 19.964], [2.414, 5.188, 21.806], [2.293, 2.693, 24.123], [9.293, 7.946, 24.129], [7.542, 9.06, 24.419], [9.291, 10.473, 23.939], [5.625, 0.217, 21.552], [5.792, 7.946, 24.127], [2.292, 10.474, 23.936], [9.292, 6.468, 25.51], [9.291, 1.226, 25.519], [2.292, 6.469, 25.51], [9.759, 10.199, 20.054], [9.522, 0.566, 21.862], [0.542, 2.369, 25.935], [9.244, 4.646, 21.487], [5.792, 1.222, 25.517], [7.464, 4.082, 22.317], [0.761, 9.259, 19.158], [5.688, 1.339, 19.863], [4.025, 3.928, 22.302], [0.627, 4.362, 22.222], [6.464, 6.585, 20.631], [7.47, 1.151, 21.615], [9.292, 2.694, 24.125], [4.046, 10.425, 25.892], [0.945, 0.686, 15.053], [4.044, 5.173, 25.881], [3.935, 9.361, 22.313], [0.718, 1.477, 22.225], [5.59, 3.81, 20.203], [2.242, 1.241, 16.73], [9.293, 5.221, 23.923], [5.791, 2.694, 24.124], [7.541, 3.808, 24.406], [2.293, 7.947, 24.128], [3.788, 1.323, 21.482], [3.859, 8.025, 20.635], [2.292, 1.224, 25.518], [0.732, 4.691, 14.557], [0.542, 7.613, 25.939], [0.084, 2.792, 19.024], [1.304, 1.932, 19.859], [0.162, 4.492, 19.415], [0.436, 6.332, 11.158], [0.787, 2.713, 17.416], [1.102, 10.436, 17.663], [5.203, 9.613, 15.968], [6.058, 3.117, 16.336], [1.918, 6.805, 20.774], [6.773, 2.771, 17.899], [4.988, 7.966, 15.988], [3.657, 7.214, 18.821], [9.388, 2.639, 20.891], [2.102, 5.258, 16.904], [9.03, 2.038, 18.588], [8.958, 6.846, 21.166], [2.432, 9.529, 20.185], [8.56, 9.337, 13.327], [2.821, 4.393, 19.931], [10.096, 10.271, 14.382], [3.574, 10.253, 15.995], [7.618, 7.883, 20.715], [5.166, 8.307, 9.834], [4.055, 3.869, 11.794], [2.23, 4.553, 15.289], [6.213, 9.884, 14.519], [6.072, 9.982, 17.361], [0.304, 8.76, 14.371], [3.312, 5.406, 14.348], [8.32, -0.047, 17.906]]}, "run_times": ["melt and quench of 2 cells with the learned potential PET-MAD, 64 runs (174 atoms): 2,402 to 5,936 s each on 4 vCPUs (AMD EPYC, Intel Xeon).", "r²SCAN relaxation, 128 runs (174 atoms): 200 to 1,229 s each on 16 vCPUs (AMD EPYC, Intel Xeon).", "HSE06 single point, 3 runs (174 atoms): 1,116 to 1,695 s each on 16 vCPUs (Intel Xeon)."]}